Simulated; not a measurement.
{"formula": "Bi2S3", "space_group": "Pnma", "property": "the optical frequencies, with the atoms that move in each", "method": {"name": "lattice dynamics at Γ, starting from the crystal as relaxed in vdW-DF-cx", "program": "VASP 6.6.1", "run_in": "vdW-DF-cx", "as_run": ["VASP calculated the vibrations at Γ from displacements in vdW-DF-cx, for the relaxed crystal."], "in_general": "The harmonic frequencies at the zone centre of the primitive cell are calculated in the ground state's own method and magnetic order, for a metal or an insulator. They leave out the longitudinal shift, anharmonicity and the rest of the zone, so they can't show that a crystal is stable. Against 15 or more crystals' measurements, r²SCAN's and HSE06's highest frequency was typically 2 or 3% off, more if soft. Our DFT code gives the force constants, or VASP the forces on displaced atoms, from which our own scripts take them. The scripts impose the crystal's symmetry and the acoustic sum rule, and find the modes."}, "notes": ["VASP calculated the vibrations at Γ from displacements in vdW-DF-cx, for the relaxed crystal."], "values": {"lowest_optical_vibration_at_Γ_in_cm⁻¹": 25, "highest_vibration_at_Γ_without_the_longitudinal_shift_in_cm⁻¹": 289}, "structure": {"cell": {"a": 11.155, "b": 3.978, "c": 10.97}, "sites": [["Bi", "4c", 0.0049, 0.25, 0.1747], ["Bi", "4c", 0.3337, 0.25, 0.9678], ["S", "4c", 0.0504, 0.25, 0.6295], ["S", "4c", 0.2181, 0.25, 0.3037], ["S", "4c", 0.3772, 0.25, 0.5576]], "relaxed_in": "vdW-DF-cx", "starting_structure": "a measured one from the Crystallography Open Database"}, "notes_on_the_results": {"notes": ["Optical vibrations at Γ in cm⁻¹, each with the element that has the largest share of its kinetic energy: 25 (86% Bi), 28 (92% Bi), 34 (93% Bi), 35 (97% Bi), 39 (97% Bi), 41 (96% Bi), 45 (92% Bi), 48 (95% Bi), 50 (95% Bi), 53 (94% Bi), 53 (95% Bi), 54 (96% Bi), 63 (88% Bi), 64 (81% Bi), 70 (92% Bi), 80 (86% Bi), 83 (85% Bi), 85 (91% Bi), 88 (92% Bi), 98 (92% Bi), 106 (90% Bi), 114 (81% S), 119 (77% S), 130 (86% S), 141 (90% S), 170 (98% S), 178 (80% S), 181 (98% S), 182 (96% S), 185 (90% S), 186 (93% S), 191 (94% S), 194 (96% S), 194 (97% S), 198 (95% S), 200 (96% S), 202 (95% S), 209 (90% S), 209 (96% S), 210 (97% S), 211 (99% S), 212 (99% S), 223 (99% S), 225 (99% S), 230 (97% S), 233 (96% S), 237 (94% S), 237 (93% S), 249 (97% S), 251 (96% S), 258 (92% S), 260 (95% S), 267 (89% S), 269 (96% S), 274 (94% S), 276 (95% S), 289 (93% S). In a polar crystal these are the transverse frequencies.", "Each element's frequency in cm⁻¹, if one of its atoms moved in every primitive cell, all in step, with the other atoms held, as a root mean square over sites and directions: Bi 84 and S 210. That leaves out the forces between an atom and its own copies, the nearest 4.0 Å away, so an atom that moved alone could be far faster. The root mean square of all the frequencies at Γ, with the three acoustic ones as zero, is 171 cm⁻¹."]}, "run_times": {"this_calculation": ["VASP, vdW-DF-cx forces in one displaced cell for Γ phonons, 40 runs (20 atoms): from 4.5 min (48 k-points) to 45 min (216 k-points) on 16 vCPUs, summing to 9.2 h."]}}